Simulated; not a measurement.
{"formula": "C6H6CuIN2O", "space_group": "P2_1/c", "property": "orbital make-up of the electronic states", "method": {"name": "r²SCAN+rVV10, with Löwdin's projections of the states", "program": "our DFT code", "known_error": "In our tests on 61 crystals, our DFT code and VASP agreed within 0.05 eV on a centre and 1 point on a share nine times in ten, but another choice of orbitals often changes a share by 10 to 60% of itself, and typically moves a centre by 0.1 eV, or by 0.3 for an early metal's d and 0.7 for a metal's p."}, "notes": ["Our DFT code projects the states on free atoms' orbitals, made orthogonal by Löwdin's method, and our own script averages over energy, so counts and shares are approximate.", "A shell's centre is the mean energy of the middle 80% of its filled states, over all its element's atoms, and its marks are the means around their 10% and 90% points. Its count includes its share of the bonds, so a formally empty shell has one too.", "Energies are from the valence-band top, and states are counted down to −12 eV. A shell may have gaps between its marks, so its centre is a mean and needn't be a level. Weight in a distant band can pull a mark far out, and the centre too.", "The shares of the highest filled and the lowest empty state are means over any states that are degenerate with them. Those within 0.3 eV can differ, since a flatter band nearby can outweigh that state.", "The rest of the states lies in shells that aren't named, such as most elements' outer s, or in no orbital, as between the atoms. Most metals' empty p shells aren't projected on, so their neighbours' counts and shares take in part of that weight.", "These states are calculated without spin–orbit coupling, which would split I 5p.", "The remaining notes are on the crystal's structure and ground state.", "Another structure of this formula may hold other molecules, as an isomer does, and then isn't a form of the same compound.", "r²SCAN binds monovalent Cu in halides too weakly against divalent Cu and the metal, by 0.3 to 0.5 eV for each Cu atom in our tests against measurement. So it makes the real CuCl, CuBr and CuI unstable, and halides with less Cu too stable.", "r²SCAN+rVV10 puts Cu's and Ag's filled d levels too high, so such a compound's gap is typically 0.6 to 1.1 eV too narrow, and can close."], "caution": "Some of these results are doubtful; see the notes after them.", "structure": {"cell": {"a": 13.383, "b": 3.98, "c": 16.31, "beta": 108.42}, "sites": [["Cu", "4e", 0.0683, 0.0362, 0.2536], ["C", "4e", 0.1495, 0.214, 0.6203], ["C", "4e", 0.2202, 0.1307, 0.5775], ["C", "4e", 0.2786, 0.0192, 0.2285], ["C", "4e", 0.325, 0.2286, 0.6124], ["C", "4e", 0.3547, 0.097, 0.1904], ["C", "4e", 0.4052, 0.1389, 0.5696], ["O", "4e", 0.4981, 0.0921, 0.6136], ["N", "4e", 0.177, 0.1098, 0.1942], ["N", "4e", 0.3695, 0.1077, 0.4836], ["H", "4e", 0.0676, 0.1384, 0.5952], ["H", "4e", 0.193, -0.0171, 0.5189], ["H", "4e", 0.2987, 0.6228, 0.7883], ["H", "4e", 0.2952, 0.3237, 0.95], ["H", "4e", 0.419, 0.0419, 0.4492], ["H", "4e", 0.4355, 0.0196, 0.2211], ["I", "4e", 0.1146, 0.5507, 0.3658]], "relaxed_in": "r²SCAN+rVV10", "starting_structure": "a measured one from the Crystallography Open Database"}, "values": {"filled_shells": {"Cu 3d": {"electrons_per_atom": 9.8, "centre_eV": -1.46, "lower_mark_eV": -3.4, "upper_mark_eV": -0.5}, "C 2p": {"electrons_per_atom": 2.4, "centre_eV": -6.33, "lower_mark_eV": -9.7, "upper_mark_eV": -3.0}, "O 2p": {"electrons_per_atom": 4.6, "centre_eV": -4.46, "lower_mark_eV": -8.0, "upper_mark_eV": -2.3}, "N 2p": {"electrons_per_atom": 3.6, "centre_eV": -6.29, "lower_mark_eV": -10.4, "upper_mark_eV": -2.6}, "H 1s": {"electrons_per_atom": 0.6, "centre_eV": -7.67, "lower_mark_eV": -10.6, "upper_mark_eV": -4.9}, "I 5p": {"electrons_per_atom": 5.5, "centre_eV": -3.13, "lower_mark_eV": -4.8, "upper_mark_eV": -0.6}}, "shares_within_0.3_eV_of_the_valence_band_top_percent": {"Cu 3d": 60, "I 5p": 31, "N 2p": 4, "C 2p": 1, "the rest": 3}, "shares_within_0.3_eV_of_the_conduction_band_bottom_percent": {"C 2p": 61, "N 2p": 26, "O 2p": 7, "Cu 3d": 2, "I 5p": 1, "the rest": 4}, "shares_of_the_highest_filled_state_percent": {"I 5p": 53, "Cu 3d": 46, "the rest": 1}, "shares_of_the_lowest_empty_state_percent": {"C 2p": 57, "N 2p": 26, "O 2p": 8, "Cu 3d": 2, "I 5p": 1, "the rest": 6}}, "ground_state": {"method": "r²SCAN+rVV10", "program": "our DFT code", "energy_above_hull_meV_per_atom": 186, "magnetic_order": "none"}, "notes_on_the_results": {"notes": ["What a shell has below the lowest energy that is counted, as in the 2s bands of N, O and F, is left out, so its count can be short. That limit may run through a band here, so the marks and centres of N 2p and H 1s may depend on it.", "The remaining notes are on the crystal's structure and ground state.", "Its volume ends 6% smaller than in the measured structure from which it began. The calculation leaves out thermal and zero-point expansion.", "Another structure of this formula, a measured one (COD 7110881) in space group P2_1/c too but with its atoms arranged differently, lies 130 meV per atom above the crystal."]}, "run_times": {"this_property": ["Our DFT code, r²SCAN+rVV10 single point with density of states (68 atoms, 63 k-points, 280-point k-mesh for the density of states): 3.5 min on 16 vCPUs (AMD EPYC)."]}}